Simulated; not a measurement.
{"formula": "K3Ca2PaSe6", "space_group": "C2/m", "property": "relaxed structure and formation energy", "method": {"name": "r²SCAN+rVV10", "program": "dft", "known_error": "On compounds of Pa to Cm in our tests, with or without rVV10, it missed over 50 measured formation enthalpies by 0.07 to 0.08 eV per atom and 147 volumes by 2.2% on average. Its competing phases and elements may have used any of our builds. Put on one zero, their energies agreed within 0.13 meV per atom in nine of ten, but about one magnetic run in fifty ended in another state."}, "notes": ["A learned potential took the relaxation's first steps, and DFT finished it. No distortion of lower symmetry was looked for, except any that an order of spins or orbitals brings, so the crystal may be unstable against one.", "The values with spin–orbit coupling rest on a further run, with no atom moved. All the others leave it out. With Pa to Cm we haven't tested the coupling's effect on the formation energy against measurement, and it can differ much between functionals and between programs.", "The hull is built from a list of measured and predicted phases of these elements, in the same method. Most of those were relaxed by a learned potential and then loosely by DFT, which in a few left the potential's cell as it was.", "In our tests the cohesive energies of Th to Cm missed by up to 1 eV per atom.", "A label such as K1 counts that element's sites, in the structure's order.", "The formation energy is relative to bcc K, fcc Ca, tetragonal Pa and trigonal Se.", "Our list of phases has no other structure of this formula, so none was compared.", "Few compounds of Pa have been made, so a missing competing phase is likelier than usual.", "Protactinium has no stable isotope, so this crystal is radioactive.", "The gap in r²SCAN+rVV10 is typically 20 to 30% too narrow, by our tests.", "With spin–orbit coupling a gap in r²SCAN+rVV10 is usually too narrow, so it needn't be nearer the real one than the gap without."], "values": {"formation_energy_eV_per_atom": -1.879, "energy_above_hull_meV_per_atom": 0, "cohesive_energy_eV_per_atom": 4.4, "band_gap_eV": 2.08, "gap_is_direct": true, "least_direct_gap_eV": 2.08, "density_g_per_cm3": 4.27, "volume_Å3_per_atom": 29.23, "magnetic_order": "none", "formation_energy_with_spin_orbit_eV_per_atom": -1.885, "band_gap_with_spin_orbit_eV": 1.91, "least_direct_gap_with_spin_orbit_eV": 1.91, "dimensions_of_bonding": 3, "is_polar": false, "nearest_neighbours_Å": {"Pa–Se": 2.79, "Ca–Se": 2.96, "K–Se": 3.24}, "neighbours": {"K1": "6 Se (4 at 3.24 and 2 at 3.38 Å) [KSe₆ octahedron, angles 76 to 104°]", "K2": "6 Se (2 at 3.24, 2 at 3.28 and 2 at 3.34 Å) [KSe₆ octahedron, angles 76 to 101°]", "Ca": "6 Se (2 at 2.96 and 4 at 2.97 Å) [CaSe₆ octahedron, angles 82 to 95°]", "Pa": "6 Se (2 at 2.79 and 4 at 2.80 Å) [PaSe₆ octahedron]", "Se1": "1 Pa at 2.79 Å, 2 Ca at 2.97 Å and 3 K (2 at 3.28 and 1 at 3.38 Å)", "Se2": "1 Pa at 2.80 Å, 2 Ca at 2.96 and 2.97 Å and 3 K (2 at 3.24 and 1 at 3.34 Å)"}, "lowest_mixture_of_other_formulas": [{"formula": "K3PaSe4", "space_group": "P2/c", "share_of_atoms": 0.667, "formation_energy_eV_per_atom": -1.612, "structure_is_by_analogy": true}, {"formula": "CaSe", "space_group": "Fm-3m", "share_of_atoms": 0.333, "formation_energy_eV_per_atom": -2.337, "structure_is_from": "the Materials Project"}], "energy_above_that_mixture_meV_per_atom": -25}, "structure": {"cell": {"a": 7.34, "b": 12.706, "c": 7.909, "beta": 108}, "sites": [["K", "2a", 0, 0, 0], ["K", "4g", 0, 0.328, 0], ["Ca", "4h", 0, 0.1661, 0.5], ["Pa", "2d", 0, 0.5, 0.5], ["Se", "4i", 0.2555, 0, 0.7095], ["Se", "8j", 0.2272, 0.3421, 0.7082]], "relaxed_in": "r²SCAN+rVV10", "before_relaxation": {"source": "a calculated one from the Alexandria database", "space_group": "C2/m", "cell": {"a": 7.43, "b": 12.867, "c": 8.027, "beta": 108.01}, "sites": [["K", "2a", 0, 0, 0], ["K", "4g", 0, 0.3288, 0], ["Ca", "4h", 0, 0.1663, 0.5], ["Pa", "2d", 0, 0.5, 0.5], ["Se", "4i", 0.2553, 0, 0.7056], ["Se", "8j", 0.2257, 0.3427, 0.7054]]}}, "notes_on_the_results": {"notes": ["Through its 6 Se, Ca shares edges with 3 Ca and 3 Pa. Through its 6 Se, Pa shares edges with 6 Ca. That count leaves out K.", "The relaxed crystal is itself among the listed phases, one from Alexandria.", "No moments survive from a start with parallel spins.", "The band gap is direct, at the zone-boundary point k = (0, 1, 0.5). The valence bands are as high at a point near k = (0.44, 0.42, −0.33), to within 0.01 eV. Here k is in the reciprocal axes of the conventional cell."]}, "run_times": {"relaxation_and_ground_state": ["The learned potential PET-MAD, first guess at the structure, which DFT may not use (12 atoms): 12 s on 4 vCPUs (AMD EPYC).", "r²SCAN+rVV10 single point, 2 runs (12 atoms, 3×3×3 k-mesh): 11 s and 15 s (spin-polarised) on 4 vCPUs (AMD EPYC).", "r²SCAN+rVV10 single point (12 atoms, 5×5×5 k-mesh): 9 s on 16 vCPUs (AMD EPYC).", "r²SCAN+rVV10 relaxation (12 atoms, 3×3×3 k-mesh, 5 steps): 9 s on 16 vCPUs (AMD EPYC).", "r²SCAN+rVV10 single point with band energies, 3 runs (12 atoms, 3×3×3 k-mesh): from 8 s (bands at 45 k-points) to 11 s (bands at 70 k-points) on 16 vCPUs (AMD EPYC), summing to 29 s.", "r²SCAN+rVV10+SOC single point with band energies, 2 runs (12 atoms, 3×3×3 k-mesh): 12 s (bands at 11 k-points) and 17 s (with a search for the band edges over many further k-points) on 16 vCPUs (AMD EPYC).", "Together these used 23 vCPU-minutes."]}}